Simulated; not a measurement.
{"formula": "LaCmCl6", "space_group": "P-6", "property": "relaxed structure and formation energy", "method": {"name": "r²SCAN+rVV10", "program": "dft", "known_error": "On compounds of Pa to Cm in our tests, with or without rVV10, it missed over 50 measured formation enthalpies by 0.07 to 0.08 eV per atom and 147 volumes by 2.2% on average."}, "notes": ["DFT took every step of the relaxation. No distortion of lower symmetry was looked for, except any that an order of spins or orbitals brings, so the crystal may be unstable against one.", "The values with spin–orbit coupling rest on a further run, with no atom moved and the spins started along c. All the others leave it out. With Pa to Cm we haven't tested the coupling's effect on the formation energy against measurement, and it can differ much between functionals and between programs.", "The hull is built from a list of measured and predicted phases of these elements, in the same method. Most of those were relaxed by a learned potential and then loosely by DFT, which in a few left the potential's cell as it was.", "In our tests the cohesive energies of Th to Cm missed by up to 1 eV per atom.", "The density takes Cm's mass number as 247.", "A label such as Cl1 counts that element's sites, in the structure's order.", "Our list of phases has no other structure of this formula, so none was compared.", "Nearly all the compounds of Cm from which the hull is built are copies of like elements' compounds, so a missing competing phase is likelier than usual.", "Curium has no stable isotope, so this crystal is radioactive.", "Its gap is called direct or indirect in the zone of the magnetic cell, which is twice as large as the crystal's primitive cell and folds its bands.", "The gap of a halide in r²SCAN+rVV10 is typically 25 to 35% too narrow, by our tests.", "With spin–orbit coupling a gap in r²SCAN+rVV10 is usually too narrow, so it needn't be nearer the real one than the gap without.", "r²SCAN+rVV10 can choose the wrong magnetic order, or give one to a crystal that really has none."], "values": {"formation_energy_eV_per_atom": -2.747, "energy_above_hull_meV_per_atom": 4, "cohesive_energy_eV_per_atom": 4.78, "band_gap_eV": 3.97, "gap_is_direct": false, "least_direct_gap_eV": 3.98, "density_g_per_cm3": 4.88, "volume_Å3_per_atom": 25.45, "magnetic_order": "antiferromagnetic", "kind_of_order_is_decided_in_this_method": true, "net_moment_μB_per_formula_unit": 0.0, "formation_energy_with_spin_orbit_eV_per_atom": -2.734, "band_gap_with_spin_orbit_eV": 3.62, "dimensions_of_bonding": 3, "is_polar": false, "nearest_neighbours_Å": {"Cm–Cl": 2.89, "La–Cl": 2.93}, "neighbours": {"La": "9 Cl (6 at 2.93 and 3 at 2.95 Å) [LaCl₉ tricapped trigonal prism]", "Cm": "9 Cl (6 at 2.89 and 3 at 2.90 Å) [CmCl₉ tricapped trigonal prism]", "Cl1": "2 Cm at 2.89 Å and 1 La at 2.95 Å", "Cl2": "1 Cm at 2.90 Å and 2 La at 2.93 Å"}, "lowest_mixture_of_other_formulas": [{"formula": "CmCl3", "space_group": "P6_3/m", "share_of_atoms": 0.5, "formation_energy_eV_per_atom": -2.631}, {"formula": "LaCl3", "space_group": "P6_3/m", "share_of_atoms": 0.5, "formation_energy_eV_per_atom": -2.871, "structure_is_from": "the Materials Project"}], "energy_above_that_mixture_meV_per_atom": 4}, "structure": {"cell": {"a": 7.408, "c": 4.284}, "sites": [["La", "1a", 0, 0, 0], ["Cm", "1d", "1/3", "2/3", 0.5], ["Cl", "3j", 0.0569, 0.424, 0], ["Cl", "3k", 0.284, 0.253, 0.5]], "relaxed_in": "r²SCAN+rVV10", "before_relaxation": {"source": "a guess, made by putting other elements into another crystal's structure, with its cell estimated from like compounds, by learned potentials and a fit to DFT's volumes", "space_group": "P-6", "cell": {"a": 7.468, "c": 4.279}, "sites": [["La", "1a", 0, 0, 0], ["Cm", "1d", "1/3", "2/3", 0.5], ["Cl", "3j", 0.0597, 0.4235, 0], ["Cl", "3k", 0.277, 0.2496, 0.5]]}}, "notes_on_the_results": {"notes": ["Through its 9 Cl, La shares faces with 2 La, and edges with 6 Cm. Through its 9 Cl, Cm shares faces with 2 Cm, and edges with 6 La.", "The formation energy is relative to double hcp La, antiferromagnetic distorted double hcp Cm and Cl₂ molecules.", "The relaxed crystal is itself among the listed phases, one built by analogy with a form of LaNdCl₆."]}, "run_times": {"relaxation_and_ground_state": ["r²SCAN+rVV10 single point, 6 runs (spin-polarised): from 28 s (8 atoms, 54 k-points, light settings) to 67 s (8 atoms, 225 k-points) on 4 vCPUs (Intel Xeon), summing to 4.2 min.", "r²SCAN+rVV10 single point, 4 runs (spin-polarised): from 20 s (16 atoms, 48 k-points, light settings) to 56 s (16 atoms, 180 k-points) on 16 vCPUs (Intel Xeon), summing to 2.2 min.", "r²SCAN+rVV10 relaxation (8 atoms, 54 k-points, spin-polarised, 6 steps): 2.3 min on 4 vCPUs (Intel Xeon).", "r²SCAN+rVV10 single point with band energies, 3 runs (16 atoms, spin-polarised): from 33 s (16 k-points, bands at 9 k-points) to 2.0 min (180 k-points, bands at 56 k-points) on 16 vCPUs (Intel Xeon), summing to 4.2 min.", "r²SCAN+rVV10+SOC single point with band energies, 2 runs (16 atoms, 16 k-points): 83 s (bands at 9 k-points) and 14 min (with a search for the band edges over many further k-points) on 16 vCPUs (Intel Xeon).", "Together these used 6.4 vCPU-hours."]}}